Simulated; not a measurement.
{"formula": "Ti6WCo5", "space_group": "Cmmm", "property": "relaxed structure and formation energy", "method": {"name": "r²SCAN", "program": "dft", "known_error": "On magnetic metals in our tests, it missed measured formation enthalpies by 0.08 eV per atom and volumes by 2% on average. Its competing phases and elements may have used any of our builds. Put on one zero, their energies agreed within 0.13 meV per atom in nine of ten, but about one magnetic run in fifty ended in another state."}, "notes": ["A learned potential took the relaxation's first steps, and DFT finished it. No distortion of lower symmetry was looked for, except any that an order of spins or orbitals brings, so the crystal may be unstable against one.", "The values with spin–orbit coupling rest on a further run, with no atom moved and the spins started along c. All the others leave it out.", "The hull is built from a list of measured and predicted phases of these elements, in the same method. Most of those were relaxed by a learned potential and then loosely by DFT, which in a few left the potential's cell as it was.", "In our tests the cohesive energies of 22 transition metals missed by 0.4 eV per atom on average, and a compound carries its elements' errors in proportion.", "The states at the Fermi level are averaged over about 0.1 eV.", "A label such as Ti1 counts that element's sites, in the structure's order.", "The formation energy is relative to ω-Ti (lower in r²SCAN than its usual form), bcc W and ferromagnetic fcc Co (lower in r²SCAN than its usual form).", "Our list of phases has no other structure of this formula, so none was compared.", "r²SCAN puts the magnetic metals Cr, Fe and Co too low in energy beside many of their compounds, so one that has been made can seem unstable, most of all where that element is among its competing phases. In our tests, the formation energies of CoSb, Co₂P, Zr₂Co, HfCo₂, FeGe, FeSi and Cr₃Si lay about 0.1 to 0.2 eV per atom above measured ones, but those of Pt's alloys with Cr or Fe (CrPt₃, FePt, FePt₃ and Fe₃Pt) lay about as far below.", "r²SCAN can give a metal moments that are too large, or that the real one lacks, and can choose the wrong order."], "values": {"formation_energy_eV_per_atom": -0.315, "energy_above_hull_meV_per_atom": 34, "cohesive_energy_eV_per_atom": 5.29, "band_gap_eV": 0.0, "states_at_fermi_level_per_eV_per_atom": 0.48, "unenhanced_sommerfeld_coefficient_mJ_per_K2_per_mol_of_atoms": 1.12, "density_g_per_cm3": 7.7, "volume_Å3_per_atom": 13.76, "magnetic_order": "ferromagnetic", "kind_of_order_is_decided_in_this_method": true, "net_moment_μB_per_formula_unit": 3.09, "formation_energy_with_spin_orbit_eV_per_atom": -0.311, "band_gap_with_spin_orbit_eV": 0.0, "states_at_fermi_level_with_spin_orbit_per_eV_per_atom": 0.48, "dimensions_of_bonding": 3, "is_polar": false, "nearest_neighbours_Å": {"Ti–Co": 2.58, "Ti–W": 2.63}, "neighbours": {"Ti1": "6 Co (4 at 2.60 and 2 at 2.65 Å), 2 W at 2.63 Å and 6 Ti (1 at 2.97, 4 at 3.03 and 1 at 3.07 Å)", "Ti2": "7 Co at 2.58 to 2.62 Å, 1 W at 2.63 Å and 6 Ti at 2.99 to 3.04 Å", "W": "8 Ti at 2.63 Å and 6 Co (2 at 3.02 and 4 at 3.04 Å)", "Co1": "8 Ti (4 at 2.60 and 4 at 2.62 Å), 2 W at 3.02 Å and 4 Co at 3.02 Å", "Co2": "8 Ti (2 at 2.58, 4 at 2.62 and 2 at 2.65 Å), 4 Co (2 at 2.98 and 2 at 3.02 Å) and 2 W at 3.04 Å", "Co3": "8 Ti (2 at 2.59, 2 at 2.60 and 4 at 2.61 Å) and 6 Co (2 at 3.01 and 4 at 3.02 Å)"}, "lowest_mixture_of_other_formulas": [{"formula": "TiCo", "space_group": "Pm-3m", "share_of_atoms": 0.833, "formation_energy_eV_per_atom": -0.408, "structure_is_from": "the Materials Project"}, {"formula": "TiW4", "space_group": "R-3m", "share_of_atoms": 0.104, "formation_energy_eV_per_atom": -0.085, "structure_is_from": "our own calculations"}, {"formula": "Ti", "share_of_atoms": 0.062}], "energy_above_that_mixture_meV_per_atom": 34}, "structure": {"cell": {"a": 4.275, "b": 12.798, "c": 6.036}, "sites": [["Ti", "4k", 0, 0, 0.2542], ["Ti", "8n", 0, 0.3318, 0.2515], ["W", "2b", 0.5, 0, 0], ["Co", "2c", 0.5, 0, 0.5], ["Co", "4i", 0, 0.1689, 0], ["Co", "4j", 0, 0.1672, 0.5]], "relaxed_in": "r²SCAN", "before_relaxation": {"source": "a guess, made by putting other elements into a known structure and scaling its cell", "space_group": "Cmmm", "cell": {"a": 4.261, "b": 12.761, "c": 6.03}, "sites": [["Ti", "4k", 0, 0, 0.2483], ["Ti", "8n", 0, 0.3345, 0.2494], ["W", "2b", 0.5, 0, 0], ["Co", "2c", 0.5, 0, 0.5], ["Co", "4i", 0, 0.1685, 0], ["Co", "4j", 0, 0.1675, 0.5]]}}, "run_times": {"relaxation_and_ground_state": ["The learned potential PET-OMat, first guess at the structure, which DFT may not use (12 atoms): 16 s on 4 vCPUs (Intel Xeon).", "r²SCAN single point (12 atoms, 72 k-points, spin-polarised): 47 s on 4 vCPUs (Intel Xeon).", "r²SCAN single point (12 atoms, 270 k-points, spin-polarised, light settings): 25 s on 16 vCPUs (Intel Xeon).", "r²SCAN relaxation, 4 runs (spin-polarised, 5 steps): from 25 s (12 atoms, 216 k-points) to 2.1 min (24 atoms, 135 k-points) on 16 vCPUs (Intel Xeon), summing to 4.7 min.", "r²SCAN single point (12 atoms, 270 k-points, light settings): 20 s on 4 vCPUs (Intel Xeon).", "r²SCAN single point, 34 runs (spin-polarised): from 9 s (12 atoms, 320 k-points, light settings) to 2.5 min (24 atoms, 160 k-points, light settings) on 16 vCPUs, summing to 34 min.", "r²SCAN single point with band energies (12 atoms, 540 k-points, bands at 220 k-points, spin-polarised): 38 s on 16 vCPUs (Intel Xeon).", "r²SCAN single point with density of states (12 atoms, 144 k-points, 1,152-point k-mesh for the density of states, spin-polarised): 34 s on 16 vCPUs (Intel Xeon).", "r²SCAN+SOC single point with density of states (12 atoms, 144 k-points, 1,152-point k-mesh for the density of states): 1.9 min on 16 vCPUs (Intel Xeon).", "Together these used 11 vCPU-hours."]}}